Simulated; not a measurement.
{"formula": "TiMoTe3F", "space_group": "P3m1", "property": "refractive index and optical absorption", "method": {"name": "r²SCAN+rVV10 by independent particles, moved to HSE06's gap, without excitons, local fields, phonons or spin–orbit coupling", "program": "dft", "known_error": "We have no test on magnets, and in our tests on 54 other crystals with direct gaps over 1.2 eV, it missed the refractive index measured below the gap by 3% on average."}, "notes": ["In a magnet one shift for all transitions is crude, and those within an ion's own shell, which colour many such crystals, are missing. Local fields would lower the index and the absorption most for light polarised perpendicular to its layers. In our tests on four layered semiconductors, that index less the one within the layers was 0.2 to 0.6 too high, so a large birefringence may be half the real one, and a small one many times too small or of the wrong sign. If p, d or f levels of Te form a band edge, spin–orbit coupling mixes them, which can brighten a weak or forbidden transition, though not one that parity forbids, and can shrink the spread between polarisations.", "Spin–orbit coupling, which is left out, narrows the band gap by an estimated 0.12 eV, and may move the onsets by as much.", "HSE06 can hold up moments and open a false gap in a compound that is really a metal, as many with one d electron or a mixed valence are.", "The onsets share the error of HSE06's gap. In our tests on 44 magnetic insulators of 3d metals, HSE06 missed the measured gap, mostly an edge of absorption, by 0.7 eV on average, and was usually too wide.", "The remaining notes are on the crystal's structure and ground state.", "Without a U, the gap in r²SCAN+rVV10 of a compound with moments on an open d shell can be several times too narrow.", "With spin–orbit coupling a gap in r²SCAN+rVV10 is usually too narrow, so it needn't be nearer the real one than the gap without.", "r²SCAN+rVV10 can choose the wrong magnetic order, or give one to a crystal that really has none."], "caution": "The crystal's structure or ground state is in some doubt; see the notes after the results.", "structure": {"cell": {"a": 3.475, "c": 12.886}, "sites": [["Ti", "1a", 0, 0, 0], ["Mo", "1b", "1/3", "2/3", 0.4371], ["Te", "1a", 0, 0, 0.2966], ["Te", "1a", 0, 0, 0.5787], ["Te", "1b", "1/3", "2/3", 0.8548], ["F", "1b", "1/3", "2/3", 0.0824]], "relaxed_in": "r²SCAN+rVV10", "starting_structure": "a calculated one, made by putting other elements into a structure from the Materials Project or the Crystallography Open Database and relaxing it with the learned potential PET-OMat"}, "values": {"refractive_index_at_long_wavelengths": 3.65, "electronic_permittivity": 13.3, "refractive_index_at_589_nm": 4.24, "refractive_index_at_589_nm_by_polarisation": {"across c": 4.6, "along c": 3.51}, "birefringence_at_long_wavelengths": 0.834, "birefringence_at_589_nm": 1.088, "abbe_number": null, "onset_of_direct_absorption_at_1_per_μm_eV": 1.5, "onset_above_band_gap_eV": 0.67, "onset_of_direct_absorption_at_10_per_μm_eV": 1.76, "direct_absorption_at_589_nm_per_μm": 25, "efficiency_of_an_ideal_solar_cell_0.5_μm_thick_by_direct_absorption_percent": 14.2}, "ground_state": {"method": "r²SCAN+rVV10", "program": "dft", "energy_above_hull_meV_per_atom": 229, "magnetic_order": "ferromagnetic", "kind_of_order_is_decided_in_this_method": false}, "notes_on_the_results": {"notes": ["Every transition is moved up by 0.42 eV, which makes the least direct gap 1.47 eV, as in HSE06. The band gap in HSE06 is 0.83 eV, and without a phonon or the flip of a spin nothing is absorbed between the two.", "The transition across r²SCAN+rVV10's least direct gap, at H, is weak: its Kane energy 2|p|²/m is 0.21 eV, as a mean over polarisations (0.31 across c and 0.00 along c). The first transition at that point whose mean Kane energy is 1 eV or more lies 0.29 eV higher.", "Some polarisation reaches 1 per μm at 1.49 eV, and at 1.75 eV all of them do, a spread of 0.25 eV. By axis, it is first reached at 1.49 eV across c and 1.75 eV along c.", "Up to 8 eV, the mean ε₂, smoothed, has peaks of 18 at 2.3 eV and 15 at 4.3 eV.", "Light of 589 nm lies above the direct gap, so the index there is the real part of a complex one, which we haven't tested and which can change fast with the wavelength. The mean index doesn't rise from 656 nm to 486, where it is 4.68 and 3.42, so it has no Abbe number.", "Sunlight (AM1.5G) offers 52.7 mA/cm² above the band gap of 0.83 eV, of which a film 500 nm thick on a mirror, with no reflection at its front, absorbs 29.0 by direct transitions. With only the radiative loss of a perfect absorber with that gap, a film's efficiency would be 14.2%.", "The remaining notes are on the crystal's structure and ground state.", "The crystal's relaxation moved far from the starting structure.", "The magnetic order is undecided, since the lowest states are too close to rank with confidence."]}, "run_times": {"this_property": ["HSE06 single point with band energies (6 atoms, 72 k-points, bands at 4 k-points, spin-polarised): 49 s on 16 vCPUs (AMD EPYC).", "PBEsol+U single point, 2 runs (6 atoms, 36 k-points, spin-polarised): 9 to 15 s each on 4 vCPUs (AMD EPYC).", "PBEsol+U search for the lowest filling of the orbitals (6 atoms, 36 k-points, spin-polarised, light settings): 1.7 min on 4 vCPUs (AMD EPYC).", "PBEsol+U single point, 2 runs (6 atoms, 36 k-points, spin-polarised): 10 to 14 s each on 4 vCPUs (AMD EPYC).", "HSE06 single point with band energies (6 atoms, 72 k-points, bands at 4 k-points, spin-polarised): 2.6 min on 16 vCPUs (AMD EPYC).", "r²SCAN+rVV10 single point with independent-particle optics, 2 runs (6 atoms, 432 k-points, spin-polarised): 1.7 min (1 k-point for the optics, 20 empty bands) and 17 min (36 empty bands) on 4 vCPUs (AMD EPYC).", "Together these used 2.3 vCPU-hours."]}}